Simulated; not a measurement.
{"formula": "K2DyBiS4", "space_group": "P2/m", "property": "band gap", "method": {"name": "HSE06, without phonons or spin–orbit coupling, but for the values that name the coupling", "program": "Our DFT code (and our DFT code for the ground state's spin–orbit coupling)", "known_error": "In our tests on 56 compounds of Tl, Pb or Bi, HSE06 without spin–orbit coupling missed the measured gap by 0.5 eV on average, and was usually too wide."}, "notes": ["Real 4f levels can lie within the gap, and absorb light below it.", "In our tests on 16 gaps under 4 eV, HSE06 with the coupling was 0.2 eV narrower than measured on average, and it can be 1 eV narrower in an ionic crystal.", "Coordinates of k are in the reciprocal axes of the conventional cell.", "The remaining notes are on the crystal's structure and ground state.", "Dy is calculated as trivalent, with its 4f electrons held in the core, so their moment and levels are left out. Its PAW file is pslibrary's, regenerated with an added f projector that was set by agreement with VASP."], "values": {"band_gap_eV": 2.85, "gap_type": "indirect", "valence_top_at": "zone-boundary point k = (0.5, 0, 0)", "conduction_bottom_at": "zone-boundary point k = (0, 0, 0.5)", "least_direct_gap_eV": 2.99, "least_direct_gap_at": "zone-boundary point k = (0.5, 0, 0)", "band_gap_with_spin_orbit_eV": 2.32, "least_direct_gap_with_spin_orbit_eV": 2.41}, "structure": {"cell": {"a": 7.073, "b": 4.055, "c": 7.638, "beta": 107.71}, "sites": [["K", "1a", 0, 0, 0], ["K", "1e", 0.5, 0.5, 0], ["Dy", "1f", 0, 0.5, 0.5], ["Bi", "1g", 0.5, 0, 0.5], ["S", "2m", 0.2283, 0, 0.7059], ["S", "2n", 0.2553, 0.5, 0.2894]], "relaxed_in": "r²SCAN+rVV10", "starting_structure": "a calculated one from the Alexandria database"}, "ground_state": {"method": "r²SCAN+rVV10", "program": "Our DFT code, and our DFT code for spin–orbit coupling", "energy_above_hull_meV_per_atom": 1, "band_gap_eV": 2.48, "band_gap_with_spin_orbit_eV": 1.95, "magnetic_order_without_4f_moments": "none"}, "notes_on_the_results": {"notes": ["The gap with spin–orbit coupling is HSE06's, less the 0.53 eV that the coupling takes from the gap in r²SCAN+rVV10 on this structure. That is only an estimate. The least direct gap with it is estimated in the same way. HSE06 itself wasn't run with the coupling, which the build that ran it can't add with 4f electrons in the core.", "The remaining notes are on the crystal's structure and ground state.", "The earlier builds can't add it with PAW files that hold 4f electrons in the core. The two runs' gaps are 1.95 eV with the coupling and 2.48 eV without it, and the gap that is given adds that change to the ground state's own."]}, "run_times": {"this_property": ["Our DFT code, HSE06 single point with band energies (8 atoms, 50 k-points, bands at 7 k-points): 84 s on 16 vCPUs (Intel Xeon)."]}}